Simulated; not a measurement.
{"formula": "RbKRhF6", "space_group": "P3m1", "property": "Bader charges", "method": {"name": "r²SCAN, with Bader's analysis of the density", "program": "our DFT code", "known_error": "In our tests on over 100 crystals, our DFT code's and VASP's mean charges of an element differed by 0.01 e in the median, and by about 0.3 e at most, in perchlorates, where our DFT code's match a calculation with all the electrons."}, "notes": ["A Bader charge is not an oxidation state: in a salt it's usually smaller, and in an alloy it also counts how the atoms share the space.", "Our own script averages the atoms' charges, and gives any maximum of the density on a bond between two like atoms of a non-metal or metalloid to those atoms.", "The remaining notes are on the crystal's structure and ground state.", "r²SCAN can choose the wrong magnetic order, or give one to a crystal that really has none."], "caution": "The crystal's structure or ground state is in some doubt; see the notes after the results.", "structure": {"cell": {"a": 5.824, "c": 4.701}, "sites": [["Rb", "1a", 0, 0, 0], ["K", "1b", "1/3", "2/3", 0.4254], ["Rh", "1c", "2/3", "1/3", 0.7118], ["F", "3d", 0.5071, 0.4929, 0.9359], ["F", "3d", 0.8246, 0.1754, 0.4844]], "relaxed_in": "r²SCAN", "starting_structure": "a calculated one from the Alexandria database"}, "values": {"mean_charges_e": {"Rb": 0.92, "K": 0.92, "Rh": 2.0, "F": -0.64}, "mean_basin_volumes_Å3": {"Rb": 22.9, "K": 19.2, "Rh": 10.4, "F": 14.3}}, "ground_state": {"method": "r²SCAN", "program": "our DFT code", "energy_above_hull_meV_per_atom": 4, "magnetic_order": "antiferromagnetic"}, "notes_on_the_results": {"notes": ["The remaining notes are on the crystal's structure and ground state.", "Without a U, the gap in r²SCAN of a compound with moments on an open d shell can be several times too narrow.", "The ground state leaves out spin–orbit coupling, which is strong on Rh, and can change or remove the moments, and with them the order and any gap."]}, "run_times": {"this_property": ["Our DFT code, r²SCAN single point with Bader charges (18 atoms, 192 k-points, spin-polarised): 26 s on 16 vCPUs (Intel Xeon)."]}}